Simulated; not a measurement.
{"formula": "MgZn3Se4", "space_group": "I-42m", "property": "Seebeck coefficient against doping and temperature", "of": {"carriers": "holes"}, "method": {"name": "Boltzmann equation at a constant relaxation time, on HSE06's bands with spin–orbit coupling, as our own script fitted them to its levels and r²SCAN's", "program": "The DFT code and BoltzTraP2 26.3.1"}, "notes": ["BoltzTraP2 interpolated the bands from 108 k-points that symmetry leaves distinct, and misses further points near the edges by about 1 meV.", "Each mass is that of one parabolic band with as many holes and the same conductivity or Seebeck coefficient.", "The values without an axis are for grains of all orientations side by side.", "While one sign of carrier conducts, the coefficient depends on how the relaxation time changes with energy, and not on its length. The second set of values has scattering in proportion to the density of states, which in doped crystals missed measurements by more, nearly always falling short, and sometimes had the wrong sign.", "Doping only moves the Fermi level in the static crystal's bands, which is crude at 10²¹ per cm³. Phonon drag and polarons are left out, and whether the crystal can be so doped or so heated isn't calculated.", "The remaining notes are on the crystal's structure and ground state.", "The gap in r²SCAN is typically 20 to 30% too narrow, by our tests."], "caution": "Some of these results are doubtful; see the notes after them.", "values": {"net_doping_per_cm3": [1e+18, 1e+19, 1e+20, 1e+21], "seebeck_coefficient_microvolt_per_K": {"300 K": [519, 323, 146, 48], "600 K": [621, 423, 234, 94], "900 K": [686, 488, 295, 134]}, "seebeck_coefficient_with_scattering_by_density_of_states_microvolt_per_K": {"300 K": [460, 266, 99, 20], "600 K": [555, 358, 171, 45], "900 K": [613, 415, 223, 72]}, "seebeck_coefficient_by_axis_microvolt_per_K": {"a": {"300 K": [519, 323, 146, 48], "600 K": [621, 423, 234, 94], "900 K": [686, 488, 295, 134]}, "c": {"300 K": [519, 323, 146, 47], "600 K": [621, 423, 234, 93], "900 K": [686, 488, 295, 135]}}, "conductivity_over_relaxation_time_1e18_per_ohm_m_s": {"300 K": [0.036, 0.36, 3.4, 29], "600 K": [0.033, 0.33, 3.2, 28], "900 K": [0.031, 0.31, 3.0, 28]}, "conductivity_over_relaxation_time_by_axis_1e18_per_ohm_m_s": {"a": {"300 K": [0.036, 0.36, 3.4, 29], "600 K": [0.033, 0.33, 3.2, 28], "900 K": [0.031, 0.31, 3.0, 28]}, "c": {"300 K": [0.036, 0.36, 3.4, 29], "600 K": [0.033, 0.33, 3.2, 28], "900 K": [0.031, 0.31, 3.0, 28]}}, "fermi_level_below_the_valence_band_top_eV": {"300 K": [-0.09, -0.03, 0.05, 0.25], "600 K": [-0.24, -0.12, 0.01, 0.23], "900 K": [-0.42, -0.24, -0.05, 0.21]}, "conductivity_mass_in_electron_masses": {"300 K": [0.79, 0.79, 0.82, 0.98], "600 K": [0.85, 0.86, 0.87, 0.99], "900 K": [0.91, 0.91, 0.93, 1.0]}, "seebeck_mass_in_electron_masses": {"300 K": [1.2, 1.2, 1.3, 1.6], "600 K": [1.3, 1.3, 1.4, 1.7], "900 K": [1.5, 1.5, 1.5, 1.7]}, "highest_power_factor_over_relaxation_time_1e10_W_per_m_K2_s": {"300 K": 7.4, "600 K": 25, "900 K": 50}, "doping_at_that_power_factor_per_cm3": {"300 K": 2e+20, "600 K": 1e+21, "900 K": 1e+21}, "seebeck_coefficient_at_that_power_factor_microvolt_per_K": {"300 K": 120, "600 K": 94, "900 K": 134}, "with_a_coefficient_of_at_least_100_microvolt_per_K": {"highest_power_factor_over_relaxation_time_1e10_W_per_m_K2_s": {"600 K": 25}, "doping_at_that_power_factor_per_cm3": {"600 K": 9e+20}, "seebeck_coefficient_at_that_power_factor_microvolt_per_K": {"600 K": 100}}, "gap_of_these_bands_eV": 2.56}, "structure": {"cell": {"a": 5.739, "c": 11.464}, "sites": [["Mg", "2a", 0, 0, 0], ["Zn", "2b", 0, 0, 0.5], ["Zn", "4d", 0, 0.5, 0.25], ["Se", "8i", 0.2422, 0.2422, 0.3718]], "relaxed_in": "r²SCAN", "starting_structure": "a calculated one from the Alexandria database"}, "ground_state": {"method": "r²SCAN", "program": "dft", "energy_above_hull_meV_per_atom": 11, "magnetic_order": "none"}, "notes_on_the_results": {"notes": ["The bands are r²SCAN's, corrected by a fit to HSE06's own levels at 46 k-points. Near the edges the fit misses a point that is left out of it by about 1 meV, on average.", "The bands have a gap of 2.56 eV, against a gap of 2.06 eV in r²SCAN with spin–orbit coupling.", "Within 0.3 eV of their top, the valence bands have maxima at Γ (one valley, shared by 2 bands).", "The highest power factor is sought among the dopings of 10¹⁷ to 10²¹ per cm³ that give the coefficient the carriers' own sign, and leave the Fermi level within 0.5 eV of the gap. At 600 and 900 K it is still rising at one of those limits. At 600 K its coefficient is under 100 μV/K in size, so the carriers' own conduction of heat would leave a poor thermoelectric."], "on_the_method": {"known_error": "In our only tests with gaps over 1 eV in r²SCAN, on three oxides and TiCoSb, whose gaps reach 2.2 eV, it fell short of all 14 measured coefficients, typically by a third."}}, "run_times": {"this_property": ["r²SCAN+SOC single point with band energies, 3 runs (8 atoms, 75 k-points): from 14 s (bands at 27 k-points) to 26 s (bands at 70 k-points) on 16 vCPUs (AMD EPYC), summing to 58 s.", "r²SCAN+SOC single point with band energies, 2 runs (8 atoms, 75 k-points): 24 s (bands at 5 k-points) and 33 s (bands at 12 k-points) on 4 vCPUs (AMD EPYC).", "Gaussian-process model of a hybrid's correction to the bands, 3 runs: 1 to 2 s each on 4 vCPUs (AMD EPYC), summing to 5 s.", "HSE06+SOC single point with band energies, 2 runs (8 atoms, 16 k-points, light settings): 2.9 min (bands at 18 k-points) and 3.6 min (bands at 23 k-points) on 16 vCPUs (AMD EPYC).", "BoltzTraP2, band interpolation and Boltzmann transport (8 atoms, 12 bands, 108 irreducible k-points): 10 s on 4 vCPUs (AMD EPYC).", "BoltzTraP2, band interpolation and search for valleys (8 atoms, 12 bands, 108 irreducible k-points): 9 s on 4 vCPUs (AMD EPYC).", "Together these used 2.1 vCPU-hours."]}}